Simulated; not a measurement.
{"formula": "CuIn5Se8", "space_group": "P-42m", "property": "electric field gradients and quadrupole couplings", "method": {"name": "r²SCAN+rVV10", "program": "dft", "known_error": "In our tests on 74 crystals, 83 quadrupole couplings of various elements lay typically 10% from the measured ones, and within 25% four times in five, though small ones can be far off."}, "notes": ["The gradients are for atoms at rest. Vzz is the tensor's principal value of largest size. A coupling is the size of eQVzz/h, for the isotope's tabulated quadrupole moment Q (Stone, IAEA, INDC(NDS)-0833, 2021). A site's number counts its element's sites in the structure's order.", "Spin–orbit coupling is left out, which can move the gradients at and beside In. In our tests it moved some heavy elements' by next to nothing, and Bi's in Bi₂Se₃ by over half.", "The remaining notes are on the crystal's structure and ground state.", "r²SCAN+rVV10 puts Cu's and Ag's filled d levels too high, so such a compound's gap is typically 0.6 to 1.1 eV too narrow, and can close."], "caution": "Some of these results are doubtful; see the notes after them.", "values": {"sites": {"Cu": {"Vzz_1e21_V_per_m2": -0.9, "asymmetry": 0.0, "Vzz_axis": "along c", "isotope": "63Cu", "quadrupole_coupling_size_MHz": 4.81, "highest_NQR_line_MHz": 2.41}, "In1": {"Vzz_1e21_V_per_m2": 1.57, "asymmetry": 0.0, "isotope": "115In", "quadrupole_coupling_size_MHz": 29.3, "highest_NQR_line_MHz": 4.89}, "In2": {"Vzz_1e21_V_per_m2": -6.98, "asymmetry": 0.93, "isotope": "115In", "quadrupole_coupling_size_MHz": 130, "highest_NQR_line_MHz": 20.1}, "Se1": {"Vzz_1e21_V_per_m2": -13.7, "asymmetry": 0.44}, "Se2": {"Vzz_1e21_V_per_m2": -25.0, "asymmetry": 0.34}}}, "structure": {"cell": {"a": 5.78, "c": 11.51}, "sites": [["Cu", "1a", 0, 0, 0], ["In", "1b", 0.5, 0.5, 0.5], ["In", "4m", 0, 0.5, 0.2378], ["Se", "4n", 0.2263, 0.2263, 0.3842], ["Se", "4n", 0.2583, 0.2583, 0.8963]], "relaxed_in": "r²SCAN+rVV10", "starting_structure": "a calculated one from the Materials Project"}, "ground_state": {"method": "r²SCAN+rVV10", "program": "dft", "energy_above_hull_meV_per_atom": 1, "magnetic_order": "none"}, "notes_on_the_results": {"notes": ["By Löwdin's projections, Cu's d orbitals hold 9.81 electrons, and dxy + dx²−y² − (dxz + dyz)/2 − dz² is −0.04, with z along the axis of Vzz. These counts move charge from anions to cations, so they compare only between sites with like neighbours, and to about 0.03 electron. A positive imbalance makes Vzz more positive, but uneven p orbitals, which aren't counted, often outweigh it.", "Where the asymmetry is near 1, Vzz's sign and axis say little."]}, "run_times": {"this_property": ["r²SCAN+rVV10 single point with electric field gradients (14 atoms, 100 k-points): 34 s on 4 vCPUs (AMD EPYC).", "r²SCAN+rVV10 single point (14 atoms, 100 k-points): 52 s on 4 vCPUs (AMD EPYC).", "Together these used 5.7 vCPU-minutes."]}}